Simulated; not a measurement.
{"formula": "BiVO4", "space_group": "I4_1/a", "property": "band gap", "method": {"name": "HSE06, without phonons or spin–orbit coupling, but for the values that name the coupling", "program": "dft", "known_error": "In our tests on 25 oxides of early transition metals to which it gave 2 to 4 eV, HSE06 missed the measured gap, mostly an edge of absorption, by 0.4 eV on average, and was usually too wide."}, "notes": ["HSE06's band edges were sought on its k-mesh, at points where the ground state's bands lie at or near their edges, and where its own levels pointed to a narrower gap. So a place that symmetry doesn't fix is usually taken from those bands, and is only rough.", "The change that spin–orbit coupling makes to the gap is from HSE06 made self-consistent with it.", "Coordinates of k are in the reciprocal axes of the conventional cell."], "structure": {"origin_choice": 2, "cell": {"a": 5.121, "c": 11.621}, "sites": [["Bi", "4a", 0, 0.25, 0.125], ["V", "4b", 0, 0.25, 0.625], ["O", "16f", 0.1391, 0.0011, 0.7037]], "relaxed_in": "r²SCAN", "starting_structure": "a calculated one from the Materials Project"}, "values": {"band_gap_eV": 3.29, "gap_type": "indirect", "valence_top_at": "near k = (0.35, 0.32, 0)", "conduction_bottom_at": "near k = (0.5, 0.09, 0)", "least_direct_gap_eV": 3.37, "least_direct_gap_at": "near k = (0.46, 0.11, 0)", "band_gap_with_spin_orbit_eV": 3.1, "least_direct_gap_with_spin_orbit_eV": 3.18}, "ground_state": {"method": "r²SCAN", "program": "dft", "energy_above_hull_meV_per_atom": 0, "band_gap_eV": 2.42, "band_gap_with_spin_orbit_eV": 2.28, "magnetic_order": "none"}, "notes_on_the_results": {"notes": ["The remaining notes are on the crystal's structure and ground state.", "The crystal's relaxation began in space group C2/c with 12 atoms in the primitive cell, and ended within 0.03 Å of the higher symmetry of space group I4_1/a."]}, "run_times": {"this_property": ["HSE06 single point with band energies, 2 runs (12 atoms): 22 s (32 k-points, bands at 3 k-points) and 47 s (75 k-points, bands at 5 k-points) on 16 vCPUs (Intel Xeon).", "HSE06+SOC single point with band energies (12 atoms, 32 k-points, bands at 3 k-points): 2.3 min on 16 vCPUs (Intel Xeon).", "Together these used 55 vCPU-minutes."]}}